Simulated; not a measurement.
{"formula": "Au3O2(CO3)2", "space_group": "P2_1/c", "property": "band gap and magnetic moments under pressure", "method": {"name": "r²SCAN, from cells of slightly less and more volume with the shape and atoms relaxed, at 0 K", "program": "dft", "known_error": "In our tests of r²SCAN on nine mostly stiff crystals without moments, the gap's dE/d ln V was on average 1.0 eV from the measured one and its dE/dP 7 meV per GPa, though a soft crystal's error per GPa can be many times that, and those tests say nothing of a magnet's slopes."}, "notes": ["The slopes leave out spin–orbit coupling, which can change them.", "The remaining notes are on the crystal's structure and ground state.", "r²SCAN can choose the wrong magnetic order, or give one to a crystal that really has none."], "caution": "Some of these results are doubtful; see the notes after them.", "structure": {"cell": {"a": 5, "b": 6.143, "c": 11.555, "beta": 90.97}, "sites": [["Au", "2a", 0, 0, 0], ["Au", "4e", 0.2435, 0.0147, 0.5914], ["C", "4e", 0.3323, 0.6655, 0.3183], ["O", "4e", 0.0643, 0.1854, 0.4609], ["O", "4e", 0.1132, 0.5585, 0.3358], ["O", "4e", 0.418, 0.6846, 0.2156], ["O", "4e", 0.4573, 0.7512, 0.9049]], "relaxed_in": "r²SCAN", "starting_structure": "a guess, made by putting other elements into another crystal's structure, and relaxing or resizing it with learned potentials"}, "values": {"gap_slope_with_pressure_meV_per_GPa": 12.8, "gap_slope_with_log_volume_eV": -0.6, "least_direct_gap_slope_with_log_volume_eV": -0.87, "log_moment_slope_with_log_volume": -1.15, "hydrostatic_bulk_modulus_GPa": 46.6}, "ground_state": {"method": "r²SCAN", "program": "dft", "energy_above_hull_meV_per_atom": 30, "band_gap_eV": 0.26, "band_gap_with_spin_orbit_eV": 0.24, "magnetic_order": "antiferromagnetic"}, "notes_on_the_results": {"notes": ["With 1% less and more volume (steps of 0.01 in ln V), and the shape and atoms relaxed, in the same magnetic order, the pressure changes by +0.47 and −0.46 GPa, which is a bulk modulus of 46.6 GPa. Each 1% of volume changes a by 0.93%, b by 0.24% and c by −0.16%, and the angles too.", "The r²SCAN gap changes by +5 meV when squeezed and by −7 meV when stretched, so dE/d ln V is −0.60 eV and dE/dP is 12.8 meV per GPa.", "The least direct gap changes by +9 meV when squeezed and by −9 meV when stretched, so its dE/d ln V is −0.87 eV and its dE/dP is 18.6 meV per GPa.", "The integral of the spin density's size, which is 0.07 μB per atom, changes by +1.12% when squeezed and by −1.19% when stretched, so d ln m/d ln V is −1.15.", "A slope of under 1 eV in the volume is within the method's error, so even its sign is unsure.", "The remaining notes are on the crystal's structure and ground state.", "The ground state's band edges weren't searched for again with spin–orbit coupling, so its gap with that may be too wide.", "In r²SCAN, a gap as narrow as this crystal's is often half the real one, or less."]}, "run_times": {"this_property": ["r²SCAN relaxation in a fixed cell, 9 runs (52 atoms, 63 k-points, spin-polarised): from 1.7 min (3 steps) to 3.1 min (5 steps) on 16 vCPUs, summing to 21 min.", "r²SCAN single point with band energies, 3 runs (52 atoms, 63 k-points, bands at 79 k-points, spin-polarised): 2.5 to 2.7 min each on 16 vCPUs (AMD EPYC), summing to 7.7 min.", "Together these used 7.6 vCPU-hours."]}}